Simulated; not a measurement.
{"formula": "Ca5PuTe6", "space_group": "C2/m", "property": "band gap", "method": {"name": "HSE06, without phonons or spin–orbit coupling", "program": "dft", "known_error": "We have no test on such magnets, and in our tests on four magnetic dioxides of actinides HSE06 missed the measured gap by 0.3 eV on average."}, "notes": ["The least direct gap is taken within one spin.", "HSE06 with spin–orbit coupling isn't set up here for magnets.", "Spin–orbit coupling, which is left out, splits a partly filled f shell, and may change this gap markedly.", "Coordinates of k are in the reciprocal axes of the conventional cell.", "The remaining notes are on the crystal's structure and ground state.", "A partly filled 5f shell has several states in r²SCAN, and a calculation can end in one that is up to 0.1 eV per atom above the lowest, with another gap and another ranking of the magnetic orders. In our tests, r²SCAN's volumes for metals with moments on plutonium ran from 6% too small to 10% too large.", "The ground state's moments on plutonium are the spins alone, without the orbital moments that spin–orbit coupling brings. The real moments on plutonium, and their order, may be quite different, and in many such metals they vanish.", "DFT can miss strong correlation in the 5f bands of plutonium, so the real states at the Fermi level may be quite different.", "r²SCAN+rVV10 can give a metal moments that are too large, or that the real one lacks, and can choose the wrong order."], "values": {"band_gap_eV": 0.24, "gap_type": "indirect", "valence_top_at": "Γ", "conduction_bottom_at": "zone-boundary point k = (0.5, 0.5, −0.5)", "least_direct_gap_eV": 0.36, "least_direct_gap_at": "zone-boundary point k = (0.5, 0.5, −0.5)", "band_gap_with_spin_orbit_eV": null}, "structure": {"cell": {"a": 7.79, "b": 13.488, "c": 7.775, "beta": 109.55}, "sites": [["Ca", "2a", 0, 0, 0], ["Ca", "4g", 0, 0.334, 0], ["Ca", "4h", 0, 0.1668, 0.5], ["Pu", "2d", 0, 0.5, 0.5], ["Te", "4i", 0.2478, 0, 0.7513], ["Te", "8j", 0.2484, 0.1678, 0.2483]], "relaxed_in": "r²SCAN+rVV10", "starting_structure": "a calculated one from the Alexandria database"}, "ground_state": {"method": "r²SCAN+rVV10", "program": "dft", "energy_above_hull_meV_per_atom": 24, "band_gap_eV": 0.0, "band_gap_with_spin_orbit_eV": 0.0, "magnetic_order": "ferromagnetic"}, "notes_on_the_results": {"notes": ["Both edges belong to the majority spin."]}, "run_times": {"this_property": ["HSE06 single point with band energies, 3 runs (12 atoms, 36 k-points, spin-polarised): from 25 min (bands at 7 k-points) to 46 min (bands at 8 k-points) on 16 vCPUs (Intel Xeon), summing to 1.8 h.", "HSE06 single point with band energies (12 atoms, 36 k-points, bands at 8 k-points, spin-polarised): 4.9 min on 32 vCPUs (Intel Xeon).", "PBEsol+U single point, 2 runs (12 atoms, 8 k-points, spin-polarised): 21 s to 5.0 min each on 4 vCPUs (Intel Xeon).", "PBEsol+U search for the lowest filling of the orbitals (12 atoms, 8 k-points, spin-polarised, light settings): 96 s on 4 vCPUs (Intel Xeon).", "Together these used 32 vCPU-hours."]}}